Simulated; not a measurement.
{"formula": "Na4PtSc3O8", "space_group": "C2/m", "property": "relaxed structure and formation energy", "method": {"name": "r²SCAN", "program": "dft", "known_error": "On oxides and halides in our tests, it missed measured formation enthalpies by 0.07 eV per atom and volumes by 1% on average. Its competing phases and elements may have used any of our builds. Put on one zero, their energies agreed within 0.13 meV per atom in nine of ten, but about one magnetic run in fifty ended in another state."}, "notes": ["A learned potential took the relaxation's first steps, and DFT finished it. No distortion of lower symmetry was looked for, except any that an order of spins or orbitals brings, so the crystal may be unstable against one.", "The values with spin–orbit coupling rest on a further run, with no atom moved and the spins started along c. All the others leave it out.", "The hull is built from a list of measured and predicted phases of these elements, in the same method. Most of those were relaxed by a learned potential and then loosely by DFT, which in a few left the potential's cell as it was.", "In our tests the cohesive energies of 22 transition metals missed by 0.4 eV per atom on average, and a compound carries its elements' errors in proportion.", "A label such as Na1 counts that element's sites, in the structure's order.", "The formation energy is relative to bcc Na, fcc Pt, hcp Sc (ferromagnetic in r²SCAN, unlike the real metal; the moments lower that metal by about 40 meV per Sc atom) and O₂ molecules.", "Our list of phases has no other structure of this formula, so none was compared.", "The magnetic orders were compared without spin–orbit coupling, which is strong on Pt, and can change which is lowest.", "r²SCAN can choose the wrong magnetic order, or give one to a crystal that really has none."], "caution": "Some of these results are doubtful; see the notes after them.", "structure": {"cell": {"a": 11.085, "b": 6.206, "c": 6.468, "beta": 123.06}, "sites": [["Na", "2a", 0, 0, 0], ["Na", "2b", 0, 0.5, 0], ["Na", "4e", 0.25, 0.25, 0], ["Pt", "2c", 0, 0, 0.5], ["Sc", "2d", 0, 0.5, 0.5], ["Sc", "4f", 0.25, 0.25, 0.5], ["O", "4i", 0.2601, 0, 0.7272], ["O", "4i", 0.27, 0, 0.2972], ["O", "8j", 0.0167, 0.2452, 0.2962]], "relaxed_in": "r²SCAN", "before_relaxation": {"source": "a calculated one from the Alexandria database", "space_group": "C2/m", "cell": {"a": 11.193, "b": 6.265, "c": 6.559, "beta": 122.85}, "sites": [["Na", "2a", 0, 0, 0], ["Na", "2b", 0, 0.5, 0], ["Na", "4e", 0.25, 0.25, 0], ["Pt", "2c", 0, 0, 0.5], ["Sc", "2d", 0, 0.5, 0.5], ["Sc", "4f", 0.25, 0.25, 0.5], ["O", "4i", 0.2603, 0, 0.7262], ["O", "4i", 0.2706, 0, 0.2989], ["O", "8j", 0.0173, 0.2458, 0.2973]]}}, "values": {"formation_energy_eV_per_atom": -2.558, "energy_above_hull_meV_per_atom": 69, "cohesive_energy_eV_per_atom": 5.36, "band_gap_eV": 1.22, "density_g_per_cm3": 4.9, "volume_Å3_per_atom": 11.65, "magnetic_order": "antiferromagnetic", "kind_of_order_is_decided_in_this_method": true, "net_moment_μB_per_formula_unit": 0.0, "formation_energy_with_spin_orbit_eV_per_atom": -2.56, "band_gap_with_spin_orbit_eV": 1.17, "dimensions_of_bonding": 3, "is_polar": false, "nearest_neighbours_Å": {"Pt–O": 2.09, "Sc–O": 2.1, "Na–O": 2.25}, "neighbours": {"Na1 and Na3": "6 O at 2.37 to 2.53 Å [NaO₆ octahedron, angles 80 to 100°]", "Na2": "6 O (2 at 2.25 and 4 at 2.41 Å) [NaO₆ octahedron, angles 80 to 100°]", "Pt": "6 O (4 at 2.09 and 2 at 2.42 Å)", "Sc1 and Sc2": "6 O at 2.10 to 2.17 Å [ScO₆ octahedron, angles 84 to 96°]", "O1": "2 Sc at 2.10 Å, 3 Na (1 at 2.25 and 2 at 2.40 Å) and 1 Pt at 2.42 Å", "O2": "3 Sc (2 at 2.12 and 1 at 2.14 Å) and 3 Na (2 at 2.38 and 1 at 2.53 Å)", "O3": "1 Pt at 2.09 Å, 2 Sc at 2.13 and 2.17 Å and 3 Na (1 at 2.37, 1 at 2.41 and 1 at 2.50 Å)"}, "shortest_distances_of_other_pairs_Å": {"Na–Na": 3.1, "Pt–Sc": 3.1, "Sc–Sc": 3.1, "Na–Pt": 3.23, "Na–Sc": 3.23}, "lowest_mixture_of_other_formulas": [{"formula": "NaScO2", "space_group": "R-3m", "share_of_atoms": 0.75, "formation_energy_eV_per_atom": -3.114, "structure_is_from": "the Materials Project"}, {"formula": "Na2PtO3", "space_group": "Fddd", "share_of_atoms": 0.15, "formation_energy_eV_per_atom": -1.335, "structure_is_from": "the Materials Project"}, {"formula": "NaPt3O4", "space_group": "Pm-3n", "share_of_atoms": 0.1, "formation_energy_eV_per_atom": -0.91, "structure_is_from": "the Materials Project"}], "energy_above_that_mixture_meV_per_atom": 69}, "notes_on_the_results": {"notes": ["Through their 6 O, Na1 and Na3 each share edges with 6 Na, 2 Pt and 4 Sc, and corners with 6 Sc. Through its 6 O, Na2 shares edges with 6 Na and 6 Sc, and corners with 6 Pt. Through its 6 O, Pt shares edges with 6 Na and 6 Sc, and corners with 6 Na. Through its 6 O, each Sc shares edges with 6 Na, 2 Pt and 4 Sc, and corners with 6 Na.", "Whether the band gap is direct is left open, since the calculated cell, of 32 atoms, is nearly 8 copies of a smaller one, whose bands it folds together.", "Without a U, the gap in r²SCAN of a compound with moments on an open d shell can be several times too narrow."]}, "run_times": {"relaxation_and_ground_state": ["The learned potential PET-MAD, first guess at the structure, which DFT may not use (16 atoms): 12 s on 4 vCPUs (AMD EPYC).", "r²SCAN single point, 2 runs (16 atoms): 10 s (120 k-points, light settings) and 15 s (48 k-points, spin-polarised) on 4 vCPUs (Intel Xeon).", "r²SCAN single point, 11 runs (spin-polarised): from 6 s (16 atoms, 6×6×6 k-mesh) to 32 s (32 atoms, 64 k-points, light settings) on 16 vCPUs, summing to 2.8 min.", "r²SCAN relaxation, 3 runs (16 atoms, spin-polarised): from 9 s (120 k-points, 8 steps) to 23 s (6×6×6 k-mesh, 2 steps) on 16 vCPUs, summing to 47 s.", "r²SCAN single point with band energies, 3 runs (32 atoms, spin-polarised): from 20 s (24 k-points, bands at 11 k-points) to 58 s (108 k-points, bands at 32 k-points) on 16 vCPUs (Intel Xeon), summing to 2.2 min.", "r²SCAN+SOC single point with band energies (32 atoms, 24 k-points, bands at 11 k-points): 58 s on 16 vCPUs (Intel Xeon).", "Together these used 1.8 vCPU-hours."]}}